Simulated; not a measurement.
{"formula": "Bi3GaO6", "space_group": "Cmc2_1", "property": "Seebeck coefficient against doping and temperature", "of": {"carriers": "electrons"}, "method": {"name": "Boltzmann equation at a constant relaxation time, on r²SCAN's bands with spin–orbit coupling", "program": "The DFT code and BoltzTraP2 26.3.1", "known_error": "In our only tests with gaps over 1 eV in r²SCAN, on three oxides and TiCoSb, whose gaps reach 2.2 eV, it fell short of all 14 measured coefficients, typically by a third."}, "notes": ["BoltzTraP2 interpolated the bands from 204 k-points that symmetry leaves distinct, and misses further points near the edges by about 1 meV.", "Each mass is that of one parabolic band with as many electrons and the same conductivity or Seebeck coefficient.", "The values without an axis are for grains of all orientations side by side.", "While one sign of carrier conducts, the coefficient depends on how the relaxation time changes with energy, and not on its length. The second set of values has scattering in proportion to the density of states, which in doped crystals missed measurements by more, nearly always falling short, and sometimes had the wrong sign.", "The highest power factor is sought among the dopings of 10¹⁷ to 10²¹ per cm³ that give the coefficient the carriers' own sign, and leave the Fermi level within 0.5 eV of the gap.", "Doping only moves the Fermi level in the static crystal's bands, which is crude at 10²¹ per cm³. Phonon drag and polarons are left out, and whether the crystal can be so doped or so heated isn't calculated.", "The remaining notes are on the crystal's structure and ground state.", "With spin–orbit coupling a gap in r²SCAN is usually too narrow, so it needn't be nearer the real one than the gap without."], "values": {"net_doping_per_cm3": [1e+18, 1e+19, 1e+20, 1e+21], "seebeck_coefficient_microvolt_per_K": {"300 K": [-534, -338, -161, -48], "600 K": [-638, -440, -249, -86], "900 K": [-690, -492, -296, -116]}, "seebeck_coefficient_with_scattering_by_density_of_states_microvolt_per_K": {"300 K": [-464, -268, -92, -35], "600 K": [-565, -368, -179, -55], "900 K": [-628, -430, -237, -80]}, "seebeck_coefficient_by_axis_microvolt_per_K": {"a": {"300 K": [-522, -326, -145, -28], "600 K": [-615, -417, -225, -68], "900 K": [-670, -472, -277, -109]}, "b": {"300 K": [-547, -351, -175, -56], "600 K": [-651, -453, -261, -84], "900 K": [-694, -496, -299, -107]}, "c": {"300 K": [-562, -367, -195, -69], "600 K": [-681, -484, -291, -114], "900 K": [-727, -528, -331, -138]}}, "conductivity_over_relaxation_time_1e18_per_ohm_m_s": {"300 K": [0.024, 0.24, 2.1, 13], "600 K": [0.017, 0.17, 1.6, 12], "900 K": [0.014, 0.14, 1.3, 11]}, "conductivity_over_relaxation_time_by_axis_1e18_per_ohm_m_s": {"a": {"300 K": [0.043, 0.42, 3.7, 15], "600 K": [0.027, 0.27, 2.5, 14], "900 K": [0.019, 0.19, 1.8, 13]}, "b": {"300 K": [0.019, 0.19, 1.8, 14], "600 K": [0.016, 0.16, 1.5, 12], "900 K": [0.013, 0.13, 1.3, 10]}, "c": {"300 K": [0.0096, 0.096, 0.95, 9.6], "600 K": [0.0095, 0.095, 0.95, 9.4], "900 K": [0.0092, 0.092, 0.92, 8.9]}}, "fermi_level_above_the_conduction_band_bottom_eV": {"300 K": [-0.1, -0.03, 0.04, 0.18], "600 K": [-0.26, -0.14, -0.01, 0.17], "900 K": [-0.45, -0.27, -0.08, 0.15]}, "conductivity_mass_in_electron_masses": {"300 K": [1.2, 1.2, 1.3, 2.2], "600 K": [1.6, 1.6, 1.7, 2.4], "900 K": [2.0, 2.0, 2.1, 2.7]}, "seebeck_mass_in_electron_masses": {"300 K": [1.4, 1.4, 1.5, 1.6], "600 K": [1.5, 1.5, 1.6, 1.5], "900 K": [1.5, 1.5, 1.5, 1.4]}, "highest_power_factor_over_relaxation_time_1e10_W_per_m_K2_s": {"300 K": 5.7, "600 K": 12, "900 K": 17}, "doping_at_that_power_factor_per_cm3": {"300 K": 2e+20, "600 K": 3e+20, "900 K": 4e+20}, "seebeck_coefficient_at_that_power_factor_microvolt_per_K": {"300 K": -135, "600 K": -165, "900 K": -176}, "gap_of_these_bands_eV": 2.39}, "structure": {"cell": {"a": 9.516, "b": 11.87, "c": 5.447}, "sites": [["Bi", "4a", 0, 0.1005, 0], ["Bi", "8b", 0.1917, 0.3828, -0.0135], ["Ga", "4a", 0, 0.3047, 0.5409], ["O", "4a", 0, 0.276, 0.2131], ["O", "4a", 0, 0.4395, 0.7151], ["O", "8b", 0.1494, 0.0334, 0.2598], ["O", "8b", 0.1634, 0.2492, 0.6943]], "relaxed_in": "r²SCAN", "starting_structure": "a calculated one from the Alexandria database"}, "ground_state": {"method": "r²SCAN", "program": "dft", "energy_above_hull_meV_per_atom": 58, "magnetic_order": "none"}, "notes_on_the_results": {"notes": ["The bands have a gap of 2.39 eV, against a gap of 3.02 eV without spin–orbit coupling.", "Within 0.3 eV of their bottom, the conduction bands have minima at a point near k = (0, 0.42, 0) (2 valleys, in one spin–orbit branch). Here k is in the reciprocal axes of the conventional cell. Valleys with a barrier of under 15 meV between them count as one. Where the coupling parts the spins, a valley that is named for a point may lie beside it.", "The remaining notes are on the crystal's structure and ground state.", "Without spin–orbit coupling, a wide gap in r²SCAN of an oxide of Bi is typically within about 10% of the measured edge of absorption."]}, "run_times": {"this_property": ["r²SCAN+SOC single point with band energies, 3 runs (20 atoms, 32 k-points): from 31 s (bands at 27 k-points) to 2.2 min (bands at 145 k-points) on 16 vCPUs (AMD EPYC), summing to 3.7 min.", "BoltzTraP2, band interpolation and Boltzmann transport (20 atoms, 24 bands, 204 irreducible k-points): 8 s on 4 vCPUs (AMD EPYC).", "BoltzTraP2, band interpolation and search for valleys (20 atoms, 24 bands, 204 irreducible k-points): 3 s on 4 vCPUs (AMD EPYC).", "Together these used 60 vCPU-minutes."]}}